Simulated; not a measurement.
{"formula": "Sn(CH3)2(SCN)2", "space_group": "Pmmn", "property": "band gap", "method": {"name": "HSE06, without phonons or spin–orbit coupling, but for the values that name the coupling", "program": "dft", "known_error": "In our tests on crystals of molecules or rare-gas atoms, HSE06's gap was 2 to 4.6 eV narrower than our G₀W₀'s and 3.8 narrower than one measured band gap, though 0.3 above one edge of absorption."}, "notes": ["The change that spin–orbit coupling makes to the gap is from HSE06 made self-consistent with it.", "Coordinates of k are in the reciprocal axes of the conventional cell."], "structure": {"origin_choice": 2, "cell": {"a": 7.629, "b": 9.46, "c": 5.599}, "sites": [["Sn", "2a", 0.25, 0.25, 0.0573], ["C", "4e", 0.25, 0.0416, 0.5919], ["C", "4f", 0.5153, 0.25, 0.1633], ["N", "4e", 0.25, 0.0951, 0.7819], ["H", "4f", 0.5247, 0.25, 0.3573], ["H", "8g", 0.0751, 0.6549, 0.9097], ["S", "4e", 0.25, 0.535, 0.3363]], "relaxed_in": "r²SCAN+rVV10", "starting_structure": "a measured one from the Crystallography Open Database"}, "values": {"band_gap_eV": 4.94, "gap_type": "indirect", "valence_top_at": "zone-boundary point k = (0.5, 0.5, 0.5)", "conduction_bottom_at": "zone-boundary point k = (0, 0, 0.5)", "least_direct_gap_eV": 4.99, "least_direct_gap_at": "zone-boundary point k = (0, 0, 0.5)", "band_gap_with_spin_orbit_eV": 4.93, "least_direct_gap_with_spin_orbit_eV": 4.98}, "ground_state": {"method": "r²SCAN+rVV10", "program": "dft", "energy_above_hull_meV_per_atom": 285, "band_gap_eV": 4.18, "band_gap_with_spin_orbit_eV": 4.18, "magnetic_order": "none"}, "run_times": {"this_property": ["HSE06 single point with band energies, 2 runs (30 atoms): 19 s (18 k-points, bands at 7 k-points) and 22 s (12 k-points, bands at 2 k-points) on 16 vCPUs (Intel Xeon).", "HSE06+SOC single point with band energies (30 atoms, 12 k-points, bands at 2 k-points): 1.8 min on 16 vCPUs (Intel Xeon).", "Together these used 39 vCPU-minutes."]}}